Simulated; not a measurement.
{"formula": "HgCd3Te4", "space_group": "P-4m2", "property": "Seebeck coefficient against doping and temperature", "of": {"carriers": "holes"}, "method": {"name": "Boltzmann equation at a constant relaxation time, on r²SCAN's bands with spin–orbit coupling and without rVV10", "program": "The DFT code and BoltzTraP2 26.3.1", "known_error": "In our tests on 18 doped crystals with gaps under 1 eV in r²SCAN, it missed 76 measured coefficients by 24 μV/K in the median, and nine in ten by under 100. Our checks add no k-points between the lines that a note describes, so a value can occasionally be off by several times what they show, above all where many bands cross near an edge, as in a supercell."}, "notes": ["Each mass is that of one parabolic band with as many holes and the same conductivity or Seebeck coefficient. Those are of the holes alone, and count the undoped crystal's own among them.", "The values without an axis are for grains of all orientations side by side.", "While one sign of carrier conducts, the coefficient depends on how the relaxation time changes with energy, and not on its length. The second set of values has scattering in proportion to the density of states, which in doped crystals missed measurements by more, nearly always falling short, and sometimes had the wrong sign.", "Doping only moves the Fermi level in the static crystal's bands, which is crude at 10²¹ per cm³. Phonon drag and polarons are left out, and whether the crystal can be so doped or so heated isn't calculated.", "The remaining notes are on the crystal's structure and ground state.", "The ground state's two gaps alone don't show whether spin–orbit coupling has inverted the bands.", "Without spin–orbit coupling, a narrow gap in r²SCAN+rVV10 of a compound of Sb, Te, Hg or Tl can be too wide as well as too narrow.", "With spin–orbit coupling a gap in r²SCAN+rVV10 is usually too narrow, unless the bands are inverted, so it needn't be nearer the real one than the gap without."], "caution": "Some of these results are doubtful; see the notes after them.", "values": {"net_doping_per_cm3": [1e+18, 1e+19, 1e+20, 1e+21], "seebeck_coefficient_microvolt_per_K": {"300 K": [458, 264, 101, 35], "600 K": [512, 353, 169, 60], "900 K": [-23, 381, 218, 86]}, "seebeck_coefficient_with_scattering_by_density_of_states_microvolt_per_K": {"300 K": [406, 216, 64, 9], "600 K": [-143, 284, 118, 17], "900 K": [-302, -98, 151, 29]}, "seebeck_coefficient_by_axis_microvolt_per_K": {"a": {"300 K": [459, 265, 102, 29], "600 K": [517, 357, 174, 58], "900 K": [-11, 389, 226, 86]}, "c": {"300 K": [458, 264, 99, 70], "600 K": [503, 345, 157, 70], "900 K": [-49, 362, 199, 86]}}, "conductivity_over_relaxation_time_1e18_per_ohm_m_s": {"300 K": [0.053, 0.53, 5.0, 31], "600 K": [0.051, 0.49, 4.7, 32], "900 K": [0.16, 0.46, 4.3, 32]}, "conductivity_over_relaxation_time_by_axis_1e18_per_ohm_m_s": {"a": {"300 K": [0.054, 0.53, 5.1, 39], "600 K": [0.052, 0.5, 4.8, 38], "900 K": [0.16, 0.48, 4.5, 37]}, "c": {"300 K": [0.052, 0.52, 4.8, 14], "600 K": [0.048, 0.46, 4.3, 19], "900 K": [0.15, 0.41, 3.7, 21]}}, "undoped_seebeck_coefficient_microvolt_per_K": {"300 K": -642, "600 K": -312, "900 K": -207}, "undoped_seebeck_coefficient_with_scattering_by_density_of_states_microvolt_per_K": {"300 K": -804, "600 K": -390, "900 K": -254}, "undoped_seebeck_coefficient_by_axis_microvolt_per_K": {"a": {"300 K": -641, "600 K": -310, "900 K": -202}, "c": {"300 K": -643, "600 K": -317, "900 K": -218}}, "undoped_conductivity_over_relaxation_time_1e18_per_ohm_m_s": {"300 K": 8.5e-05, "600 K": 0.026, "900 K": 0.22}, "undoped_conductivity_over_relaxation_time_by_axis_1e18_per_ohm_m_s": {"a": {"300 K": 8.6e-05, "600 K": 0.027, "900 K": 0.22}, "c": {"300 K": 8.4e-05, "600 K": 0.026, "900 K": 0.21}}, "undoped_carriers_of_each_sign_per_cm3": {"300 K": 180000000000000.0, "600 K": 6.5e+16, "900 K": 6.5e+17}, "fermi_level_below_the_valence_band_top_eV": {"300 K": [-0.07, -0.01, 0.1, 0.38], "600 K": [-0.2, -0.08, 0.07, 0.37], "900 K": [-0.33, -0.17, 0.03, 0.36]}, "conductivity_mass_in_electron_masses": {"300 K": [0.53, 0.53, 0.56, 0.91], "600 K": [0.57, 0.58, 0.61, 0.88], "900 K": [0.63, 0.64, 0.66, 0.89]}, "seebeck_mass_in_electron_masses": {"300 K": [0.76, 0.76, 0.78, 1.2], "600 K": [0.78, 0.78, 0.79, 1.0], "900 K": [0.8, 0.8, 0.81, 1.0]}, "highest_power_factor_over_relaxation_time_1e10_W_per_m_K2_s": {"300 K": 5.3, "600 K": 13, "900 K": 23}, "doping_at_that_power_factor_per_cm3": {"300 K": 6e+19, "600 K": 1e+20, "900 K": 1e+21}, "seebeck_coefficient_at_that_power_factor_microvolt_per_K": {"300 K": 133, "600 K": 147, "900 K": 86}, "with_a_coefficient_of_at_least_100_microvolt_per_K": {"highest_power_factor_over_relaxation_time_1e10_W_per_m_K2_s": {"900 K": 23}, "doping_at_that_power_factor_per_cm3": {"900 K": 3e+20}, "seebeck_coefficient_at_that_power_factor_microvolt_per_K": {"900 K": 144}}, "gap_of_these_bands_eV": 0.49}, "structure": {"cell": {"a": 4.611, "c": 13.03}, "sites": [["Hg", "1a", 0, 0, 0], ["Cd", "1d", 0, 0, 0.5], ["Cd", "2f", 0.5, 0.5, 0.2501], ["Te", "2g", 0, 0.5, 0.1256], ["Te", "2g", 0, 0.5, 0.625]], "relaxed_in": "r²SCAN+rVV10", "starting_structure": "a calculated one from the Alexandria database"}, "ground_state": {"method": "r²SCAN+rVV10", "program": "dft", "energy_above_hull_meV_per_atom": 3, "magnetic_order": "none"}, "notes_on_the_results": {"notes": ["The undoped crystal's own electrons and holes change the coefficient by 10 μV/K or more up to 10¹⁸ per cm³ at 600 K and up to 10¹⁹ at 900 K, and the second set's often at heavier doping and lower temperature too. Those values, of which some even have their sign reversed, hang on the gap, and on giving electrons and holes the same relaxation time. r²SCAN usually makes a gap too narrow. HSE06 gives these bands a gap of 0.84 eV.", "The bands have a gap of 0.49 eV, against a gap of 0.74 eV without spin–orbit coupling.", "The sums count the calculated bands' states within 1.2 eV of the band edges, with BoltzTraP2's limit on the Fermi function's argument (fd._FD_XMAX) set to 60. For the second set, our script finds the mean squared velocity at each energy in bins of 0.005 meV, on up to eight randomly shifted k-meshes.", "BoltzTraP2 interpolated the bands from 309 k-points that symmetry leaves distinct, and misses further points near the edges by about 1 meV. The crystal's lattice planes lie up to 13.0 Å apart, so each k-point near a band edge was put on a line of 16 across the zone, at right angles to those planes. As a check, the sums were repeated with lines of half as many, and with a Fourier series that is smoother from one line to the next, each time with other random shifts. That changes the given tables of Seebeck coefficients and conductivities by 4% or less, with a coefficient's size taken as at least 86 μV/K and at most 500.", "The undoped values hang on the gap, and the coefficient above all on the assumption that electrons and holes have the same relaxation time. At 300 and 600 K they hold only for a perfect crystal, since a real one's defects can outnumber so few carriers.", "The highest power factor is sought among the dopings of 10¹⁷ to 10²¹ per cm³ that give the coefficient the carriers' own sign, and leave the Fermi level within 0.5 eV of the gap. At 900 K it is still rising at one of those limits. At 900 K its coefficient is under 100 μV/K in size, so the carriers' own conduction of heat would leave a poor thermoelectric."]}, "run_times": {"this_property": ["r²SCAN single point, 2 runs (8 atoms): 8 s (32 k-points) and 12 s (128 k-points) on 4 vCPUs (AMD EPYC).", "r²SCAN single point with band energies, 2 runs (8 atoms, 100 k-points): 11 s (bands at 3 k-points) and 29 s (bands at 63 k-points) on 4 vCPUs (AMD EPYC).", "r²SCAN+SOC single point with band energies, 5 runs (8 atoms, 100 k-points): from 20 s (bands at 24 k-points) to 3.1 min (bands at 218 k-points) on 16 vCPUs, summing to 4.8 min.", "BoltzTraP2, band interpolation and Boltzmann transport, 3 runs (8 atoms, 10 bands): from 10 s to 15 s (both of those: 309 irreducible k-points) on 4 vCPUs (AMD EPYC), summing to 38 s.", "Together these used 84 vCPU-minutes."]}}